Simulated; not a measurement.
{"formula": "Ga2GeO5", "space_group": "Pnnm", "property": "point defect", "of": {"defect": "O vacancy", "site": ["O", "4g", 0.0741, 0.1367, 0]}, "method": {"name": "r²SCAN supercell at one k-point, searched from several starting structures in PBEsol, corrected for its size, and set against HSE06's band edges", "program": "VASP 6.6.1, with our DFT code for the band edges and the permittivity, and pydefect 0.10.1 for the correction", "known_error": "Seven anion vacancies' levels were 0.6 eV from measured ones on average; formation energies were 0.5 eV off for Schottky and Frenkel pairs, nearly all in halides, and a like calculation of neutral oxygen vacancies was 0.8 eV off."}, "notes": ["The remaining notes are on the crystal's structure and ground state.", "The gap in r²SCAN is typically 20 to 30% too narrow, by our tests."], "caution": "Some of these results are doubtful; see the notes after them.", "values": {"host_band_gap_eV": 4.47, "stable_charges": [2, 0], "further_charges_may_be_stable": true, "transition_levels": [{"charges": "+2/0", "above_valence_band_eV": 3.26, "below_conduction_band_eV": 1.22}], "formation_energy_with_fermi_level_at_valence_band_top_eV": {"+2": -4.11, "+1": -0.76, "0": 2.4}, "formation_energy_with_fermi_level_in_mid_gap_eV": 0.36, "growth_for_these_energies": {"favours_the_defect": "most", "chemical_potentials_from_elements_at_0_K_eV": {"O": -2.73}, "in_equilibrium_with": ["the phases into which the crystal would decompose, in its place", "elemental Ge", "solid Ga₂O₃ from the Materials Project"]}, "opposite_growth": {"chemical_potentials_from_elements_at_0_K_eV": {"O": -1.1}, "in_equilibrium_with": ["the phases into which the crystal would decompose, in its place", "O₂ gas at 1000 K and 1 bar"], "adds_to_formation_energy_eV": 1.63}, "capture_of_a_carrier": {"charge_before": 0, "captures": "hole", "zero_phonon_line_eV": 3.16, "relaxation_energy_eV": 1.42, "mean_phonon_energy_meV": 47, "huang_rhys_factor": 30.2, "classical_barrier_to_nonradiative_capture_eV": 0.53, "emission_peak_if_radiative_eV": 1.74, "emission_width_at_300_K_eV": 0.72}}, "structure": {"cell": {"a": 8.12, "b": 8.286, "c": 5.842}, "sites": [["Ga", "4e", 0, 0, 0.2437], ["Ga", "4g", 0.1304, 0.3601, 0], ["Ge", "4g", 0.2464, 0.7511, 0], ["O", "4g", 0.0741, 0.1367, 0], ["O", "4g", 0.1003, 0.5983, 0], ["O", "4g", 0.4309, 0.638, 0], ["O", "8h", 0.229, 0.8732, 0.2439]], "relaxed_in": "r²SCAN", "starting_structure": "a calculated one from the Materials Cloud three-dimensional crystals database, as copied in the data set Massive Atomic Diversity"}, "ground_state": {"method": "r²SCAN", "program": "our DFT code", "energy_above_hull_meV_per_atom": 14, "magnetic_order": "none"}, "notes_on_the_results": {"notes": ["The perfect crystal gains by a distortion that a defect or a carrier set off in another calculation, so it is probably unstable at 0 K, and these numbers are for the undistorted form.", "Charges from +2 to 0 were calculated, in a supercell of 64 atoms whose images lie 10.0 Å apart. There, at one mean-value k-point, away from Γ, VASP relaxed nine defect structures with PBEsol, and then, with r²SCAN, the best at each charge that the defect held. A relaxation stops, often at its first step in the second functional, once it is predicted to gain under 4 meV more in the first or 8 meV in the second, and that gain is counted. One that runs out of steps may have up to 50 meV left. The size correction (after Kumagai and Oba) uses a static permittivity of 6.8 to 10.4 by axis. Of two sites it is on the one that is lowest at a charge of +2, by 0.74 eV in PBEsol. Its other charges were started only there, and on another site its levels may differ. Of the four sites that O has, only three were calculated.", "Aligned by the mean electrostatic potential, HSE06's valence-band top lies 0.84 eV below r²SCAN's, and its conduction-band bottom 0.34 eV above r²SCAN's, whose gap is 3.29 eV with the supercell's settings. Unless it is said below, a deep level stays put while those edges move, so its depth changes by that edge's shift.", "The level (+2/0) takes more than one electron at once, but there the charge +1 lies 0.10 eV higher, so near that a negative U isn't shown.", "At a charge of +2, its 3 nearest Ga (at first 1.91 Å away) move about 0.25 Å outwards. At a charge of 0, its 3 nearest Ga (at first 1.91 Å away) move by 0.1 to 0.3 Å inwards.", "These energies put the crystal 14 meV per atom above its competing phases of other formulas, which is within the functional's error, so it is taken as level with them, which narrows the chemical potentials' range or fixes them.", "At a charge of 0 the defect can capture a hole from the valence-band top, which frees 3.16 eV. The atoms then move, by 4.3 amu^½ Å in mass-weighted distance, and give 1.42 eV to phonons, so the emission peaks at 1.74 eV. Of that relaxation, 0.40 eV is the correction for the cell's size, mostly for the ions' polarisation beyond it. The motion and its forces are only those within the cell. By the forces that set off that motion, the phonons' mean energy is 47 meV, and so the Huang–Rhys factor is 30. That makes the band 0.61 eV wide at half its height in the cold, and 0.72 eV at 300 K. The two states' parabolas cross 0.53 eV up, which is the classical barrier to capture without light. Any error in HSE06's gap passes into these energies. This capture is at the level (+1/0), 3.16 eV above the valence-band top and 1.32 eV below the conduction-band bottom. That isn't among the levels above, since the state at a charge of +1 misses being stable by 0.10 eV where it comes nearest. In that state, with one unpaired electron and 54% of the atoms' spin on three Ga and two O, its 3 nearest Ga (at first 1.91 Å away) move about 0.1 Å outwards. Stiff modes rule the phonons' mean energy, so the Huang–Rhys factor is a lower bound. In our tests in GaN, this method's emission peaks were 0.15 to 0.9 eV too low.", "It didn't settle on every site, so a lower one may have been missed. No run was made at a negative charge, since the search stops where PBEsol shows no level of the defect's own for more electrons, so such a state isn't ruled out.", "A separate search, for the crystal's neutral vacancies, which our DFT code relaxed from a learned potential's guesses, found this defect lower, with a formation energy at the valence-band top of 0.85 eV at a charge of 0, though perhaps on another site. So a stable charge or a level may be missing or wrong here.", "O₂ is taken as no richer than at 1000 K and 1 bar, and all else is at 0 K. With the Fermi level less than 2.06 eV above the valence-band top its energy is below zero, so it would form until it had pushed the Fermi level back.", "HSE06 often makes so wide a gap too narrow, by a few tenths of an eV or, in the widest, by over 2 eV, so levels may lie further from one edge or both than is given, and one just inside the true gap may be missed. The edges' error also passes into the formation energies of charged states, and of those with a shallow or localised carrier."]}, "run_times": {"this_property": ["Our DFT code, r²SCAN single point (32 atoms, 24 k-points): 14 s on 4 vCPUs (AMD EPYC).", "Our DFT code, HSE06 single point (32 atoms, 16 k-points): 78 s on 16 vCPUs (AMD EPYC).", "Our DFT code, r²SCAN single point with band energies (32 atoms, 54 k-points, bands at 4 k-points): 18 s on 4 vCPUs (AMD EPYC).", "Our DFT code, r²SCAN DFPT Γ-point phonons, permittivity and Born charges with their ground state (32 atoms, 24 k-points, further k-points of its own for the field's response): 1.9 min on 16 vCPUs (AMD EPYC).", "pydefect, finite-size charge corrections, 10 runs: 2 to 3 s each on 4 vCPUs, summing to 27 s.", "Its runs, timed or not, include those on the perfect crystal, and any on an element, but not those behind its hull of competing phases."]}}